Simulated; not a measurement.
{"property": "core-level binding energies and their shifts (XPS)", "surface": "bare NiAl(110)", "species": "MoO2Cl2 (dichlorodioxomolybdenum), adsorbed whole. Its Mo is bonded to 1 Ni of the surface; 2 of its O are each bonded to 1 Al of the surface; 2 of its Cl are each bonded to 1 Al of the surface.", "structure_from": "r²SCAN+rVV10 in our DFT code relaxed it, after a search with a learned potential. It's the lowest structure found in which the adsorbate stays whole, and its reactions, which may lead lower, weren't searched for. In that functional it lies at -2.68 eV from the clean slab and the free adsorbate.", "series": ["Core levels after adsorption of compounds of Mo on bare NiAl(110), changing the ligands", "Core levels after adsorption of MoO2Cl2 on bare silicides and aluminides, changing the compound"], "slab": "The slab was cut from the bulk crystal, with 4 atomic layers. The lowest 2 are held at the bulk's places. Here its cell has 32 Ni, 32 Al, Mo, 2 O and 2 Cl in all, on 0.92 nm², which makes 1.08 of the added species per nm².", "definition": "A binding energy is the energy that takes one electron out of that atom's core shell, with the other electrons relaxed and the nuclei held, as in the main line of an X-ray photoelectron spectrum (XPS). It counts from the Fermi level. For a shift from a gas, the clean face's work function is added. A shift is this line less the other, so that a positive one is a higher binding energy. Its initial-state part is the change in the depth of the shell's Kohn–Sham level without a hole, and its final-state part is the rest, which is negative where the hole is better screened. Satellites, multiplets and vibrations are left out.", "method": "Plane-wave PAW DFT in VASP 6.6.1, in r²SCAN, RPBE and PBEsol, all on that one structure, with a cutoff of 450 eV, real-space projectors, Gaussian smearing of 0.15 eV, a Γ-centred 3×3 mesh, and the Coulomb kernel cut off across the vacuum. The PAW files are Ni, Al_GW, Mo_sv, O and Cl_GW. Each energy is the difference of two self-consistent total energies, with and without the hole (ΔSCF). The hole is spherical and has no spin, and the rest of the core is frozen. The runs have no spin. The electron goes to the Fermi level. Our own classical correction, for a charge and its mirror image with the calculated dipole, takes out the repulsion of the hole's periodic images. Charges are Bader's, from critic2, and count the hole's own. They're only a rough guide to a shift, since a hole makes its atom's basin swell, and the border between two atoms of one element moves easily. So a species' gain of Bader electrons overstates what the hole draws from the slab, most of all where its atom is bonded to the surface. A bond here is a distance within about 0.4 Å of the sum of two covalent radii.", "scale": "The calculation gives only differences, so each functional is made to match one measured line of each element, which no shift depends on: Mo 3d5/2 at 227.9 eV from the Fermi level in molybdenum (as given by the X-Ray Data Booklet); Cl 2p3/2 at 207.39 eV in HCl gas (as given by Beach, 1985); O 1s at 539.9 eV in H2O gas (as given by Ozaki et al., 2016); Ni 2p3/2 at 852.8 eV from the Fermi level in NiAl (as given by Hsu et al., 1988); Al 2p3/2 at 72.7 eV from the Fermi level in aluminium (as given by Preobrajenski et al., 2021).", "known_errors": "Our lab check was on faces of metals, clean and with atoms or small molecules. r²SCAN missed 19 measured shifts of the substrate's own top atoms by 0.07 eV on average, or 20% of their mean size (RPBE by 0.06 eV and PBEsol by 0.06 eV), and by 0.1 at most, and had the right sign in 15 of the 15 of 0.2 eV or more. It missed 34 binding energies by 0.20 eV on average, or 0.05% (RPBE by 0.26 eV and PBEsol by 0.27 eV), and by 0.7 at most. In a change of those from one species or surface to another it missed by 0.29 eV, or 23% of the changes' mean size. That met our own marks. It had no case like this one, with such a species on this sort of substrate, so these values' errors may be larger. A transition metal's own line in a compound is less sure: r²SCAN missed 6 measured shifts of Ti, Cr, Fe and Co between gases by 0.45 eV on average, or 18% (HSE06 by 0.30 eV). The scale of Mo and Al is set in a metallic crystal, and carries over to other materials less well. On such scales r²SCAN's binding energies of gases were off from measurements by -0.1 to +0.1 eV for Sn, -1.2 to -0.3 eV for Ti, -1.1 to -0.3 eV for Cr, +0.3 to +0.4 eV for Fe and +0.2 to +0.9 eV for Co (at most 0.3%), and no other element was tested. A distance between such a line and another element's has that error too, and shifts between like compounds should be surer. On the molecules by which we chose the PAW files, r²SCAN's shifts differed on average from those of all-electron PySCF, whose whole core relaxes, by 0.17 eV for Mo (3%; 4 molecules; 0.04 eV in the final-state part alone), 0.09 eV for Cl (3%; 7 molecules; 0.03 eV in the final-state part alone), 0.03 eV for O (2%; 8 molecules; 0.05 eV in the final-state part alone), 0.08 eV for Ni (8%; 3 molecules; 0.23 eV in the final-state part alone) and 0.15 eV for Al (6%; 6 molecules; 0.09 eV in the final-state part alone). In tests on Al, Cu or Ru, a line moved by 0.02 eV on average and 0.07 at most with the holes twice as far apart, at the same coverage (6 holes, in PBEsol); by 0.01 eV on average and 0.02 at most with a finer k-mesh (6 holes, in PBEsol); by 0.04 eV on average and 0.14 at most with a cutoff of 600 eV and exact projectors (6 holes, in r²SCAN). At the top of a tall species the holes' distance moved one by 0.11 eV. No thicker slab of a metal was tested. No shift of a surface species from a free molecule was checked against measurements, and such a one also has the error of the face's vacuum level. The lines are for this coverage, and include the field of the species in the other cells. In three PBEsol tests outside metals, a quarter of the coverage moved a line by 0.14 to 0.37 eV, or 14 to 27% of the species' change to the vacuum level. A line also depends on its structure: bonds 0.02 Å shorter moved one molecule's Hf 4f by 0.22 eV.", "substrate": {"about": "Its own lines are of a hole in a supercell of 128 atoms of the bulk crystal, at the slab's calculated lattice. The scales' crystals have lattices of their own, so even a pure metal's line can differ a little from the one that sets its scale.", "binding_energy_eV": {"Ni 2p3/2": {"r²SCAN": 852.87, "RPBE": 852.87, "PBEsol": 852.87}, "Al 2p3/2": {"r²SCAN": 72.42, "RPBE": 72.48, "PBEsol": 72.46}}, "clean_face's_work_function_eV": {"r²SCAN": 4.83, "RPBE": 4.62, "PBEsol": 4.81}, "work_function_with_the_species_in_r²SCAN_eV": 5.17}, "lines": [{"line": "Mo 3d5/2", "atom": "Mo1", "which_is": "Mo in MoO2Cl2, bonded to 2 O and 2 Cl, and to Ni of the surface", "atoms_like_it_with_itself": 1, "bond_lengths_ang": {"O": [1.81, 1.81], "Cl": [2.57, 2.57], "surface Ni": [2.23]}, "height_over_the_clean_face's_outermost_heavy_atom_ang": 1.9, "binding_energy_eV": {"r²SCAN": 229.26, "RPBE": 229.11, "PBEsol": 229.09}, "shifts": [{"from": "free MoO2Cl2's Mo bonded to 2 O and 2 Cl", "eV": {"r²SCAN": -5.53, "RPBE": -5.43, "PBEsol": -5.24}, "initial-state_part_in_r²SCAN_eV": -1.37, "final-state_part_in_r²SCAN_eV": -4.16}], "in_r²SCAN": {"bader_charge_without_and_with_the_hole_e": [1.75, 1.31], "species'_gain_of_bader_electrons_with_the_hole": 1.22, "correction_for_the_hole's_images_already_included_eV": 0.0}}, {"line": "Cl 2p3/2", "atom": "Cl2", "which_is": "Cl in MoO2Cl2, bonded to Mo, and to Al of the surface", "atoms_like_it_with_itself": 2, "bond_lengths_ang": {"Mo": [2.57], "surface Al": [2.35]}, "height_over_the_clean_face's_outermost_heavy_atom_ang": 2.5, "binding_energy_eV": {"r²SCAN": 198.49, "RPBE": 198.53, "PBEsol": 198.56}, "shifts": [{"from": "free MoO2Cl2's Cl bonded to Mo", "eV": {"r²SCAN": -3.23, "RPBE": -3.28, "PBEsol": -3.19}, "initial-state_part_in_r²SCAN_eV": -0.79, "final-state_part_in_r²SCAN_eV": -2.44}], "in_r²SCAN": {"bader_charge_without_and_with_the_hole_e": [-0.73, -0.09], "species'_gain_of_bader_electrons_with_the_hole": 0.56, "correction_for_the_hole's_images_already_included_eV": -0.03}}, {"line": "O 1s", "atom": "O3", "which_is": "O in MoO2Cl2, bonded to Mo, and to Al of the surface", "atoms_like_it_with_itself": 2, "bond_lengths_ang": {"Mo": [1.81], "surface Al": [1.85]}, "height_over_the_clean_face's_outermost_heavy_atom_ang": 1.9, "binding_energy_eV": {"r²SCAN": 529.94, "RPBE": 529.97, "PBEsol": 530.16}, "shifts": [{"from": "free MoO2Cl2's O bonded to Mo", "eV": {"r²SCAN": -3.63, "RPBE": -3.66, "PBEsol": -3.5}, "initial-state_part_in_r²SCAN_eV": -0.86, "final-state_part_in_r²SCAN_eV": -2.77}], "in_r²SCAN": {"bader_charge_without_and_with_the_hole_e": [-1.18, -0.79], "species'_gain_of_bader_electrons_with_the_hole": 0.77, "correction_for_the_hole's_images_already_included_eV": 0.0}}, {"line": "Ni 2p3/2", "atom": "Ni4", "which_is": "surface Ni bonded to 6 Al and 4 Ni, and to Mo of the species", "atoms_like_it_with_itself": 1, "bond_lengths_ang": {"Al": [2.32, 2.37, 2.5, 2.51, 2.65, 2.66], "Ni": [2.65, 2.66, 2.83, 3.03], "species Mo": [2.23]}, "height_over_the_clean_face's_outermost_heavy_atom_ang": -0.3, "binding_energy_eV": {"r²SCAN": 853.46, "RPBE": 853.4, "PBEsol": 853.37}, "shifts": [{"from": "the substrate's own line", "eV": {"r²SCAN": 0.59, "RPBE": 0.52, "PBEsol": 0.5}, "initial-state_part_in_r²SCAN_eV": 0.68, "final-state_part_in_r²SCAN_eV": -0.09}], "in_r²SCAN": {"bader_charge_without_and_with_the_hole_e": [-1.88, -1.25], "correction_for_the_hole's_images_already_included_eV": 0.0}}, {"line": "Al 2p3/2", "atom": "Al5", "which_is": "surface Al bonded to 6 Ni and 2 Al, and to O of the species", "atoms_like_it_with_itself": 2, "bond_lengths_ang": {"Ni": [2.45, 2.48, 2.6, 2.65, 2.66, 2.69], "Al": [2.87, 2.92], "species O": [1.85]}, "height_over_the_clean_face's_outermost_heavy_atom_ang": 0.2, "binding_energy_eV": {"r²SCAN": 72.84, "RPBE": 72.87, "PBEsol": 72.85}, "shifts": [{"from": "the substrate's own line", "eV": {"r²SCAN": 0.42, "RPBE": 0.4, "PBEsol": 0.39}, "initial-state_part_in_r²SCAN_eV": 0.4, "final-state_part_in_r²SCAN_eV": 0.02}], "in_r²SCAN": {"bader_charge_without_and_with_the_hole_e": [1.86, 0.61], "correction_for_the_hole's_images_already_included_eV": 0.0}}, {"line": "Al 2p3/2", "atom": "Al6", "which_is": "surface Al bonded to 6 Ni and 2 Al, and to Cl of the species", "atoms_like_it_with_itself": 2, "bond_lengths_ang": {"Ni": [2.47, 2.5, 2.5, 2.55, 2.66, 2.68], "Al": [2.87, 2.92], "species Cl": [2.34]}, "height_over_the_clean_face's_outermost_heavy_atom_ang": 0.2, "binding_energy_eV": {"r²SCAN": 72.88, "RPBE": 72.91, "PBEsol": 72.89}, "shifts": [{"from": "the substrate's own line", "eV": {"r²SCAN": 0.45, "RPBE": 0.43, "PBEsol": 0.43}, "initial-state_part_in_r²SCAN_eV": 0.55, "final-state_part_in_r²SCAN_eV": -0.1}], "in_r²SCAN": {"bader_charge_without_and_with_the_hole_e": [1.76, 0.36], "correction_for_the_hole's_images_already_included_eV": 0.0}}], "agreement_of_the_functionals": {"shifts_whose_sign_they_agree_on": 6, "shifts_whose_sign_they_disagree_on": 0, "their_mean_span": "0.11 eV, or 5% of the shifts' mean size"}, "clean_face's_top_atoms'_binding_energies_in_r²SCAN_eV": ["Al bonded to 6 Ni and 4 Al, 0.0 Å deep: 72.25", "Ni bonded to 6 Al and 4 Ni, 0.2 Å deep: 852.50", "Al bonded to 8 Ni and 6 Al, 2.1 Å deep: 72.27", "Ni bonded to 8 Al and 6 Ni, 2.1 Å deep: 852.83"], "structure": {"about": "In Å, with z along the outward normal. The atoms with lines are numbered, and the rest of the species and the slab's nearest atoms follow.", "cell_ang": [[11.43, 0.0, 0.0], [-5.715, 8.082, 0.0], [0.0, 0.0, 19.0]], "atoms": ["Mo1 0.00 0.00 0.00", "Cl2 1.87 -1.63 0.64", "O3 -1.06 -1.47 0.08", "Ni4 0.52 0.00 -2.17", "Al5 -1.03 -2.09 -1.66", "Al6 1.88 2.04 -1.67", "O -1.07 1.45 0.09", "Cl 1.85 1.66 0.64", "Al -1.03 2.09 -1.65", "Al 1.91 0.00 -4.03", "Al 1.88 -2.04 -1.67", "Al -1.01 0.00 -3.98", "Ni -2.43 -4.06 -2.09", "Ni 0.44 -4.04 -2.09", "Ni 0.43 4.04 -2.09", "Ni 3.35 0.00 -2.12", "Ni -2.51 0.00 -2.12", "Ni -2.40 -2.02 -3.93", "Ni 0.44 2.01 -3.91", "Ni 0.44 -2.01 -3.91", "Ni 3.28 2.03 -3.95", "Al 4.75 2.03 -1.87", "Al -3.89 -2.03 -1.87", "Al -0.99 -4.04 -3.98", "Al -3.85 -4.04 -3.98", "Al 1.82 -6.05 -1.87"]}, "run_times": ["the ground state of a slab in VASP, in PBEsol and then RPBE and then r²SCAN (69 atoms): 905 s on 16 vCPUs (AMD EPYC).", "a core hole of a slab in VASP, in PBEsol and then RPBE and then r²SCAN, 6 runs (69 atoms): 909 to 1,274 s each on 16 vCPUs (AMD EPYC)."]}